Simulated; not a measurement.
{"formula": "HgF2", "space_group": "Fm-3m", "property": "Seebeck coefficient against doping and temperature", "of": {"carriers": "holes"}, "method": {"name": "Boltzmann equation at a constant relaxation time, on r²SCAN's bands with spin–orbit coupling", "program": "The DFT code and BoltzTraP2 26.3.1", "known_error": "In our only tests with gaps over 1 eV in r²SCAN, on three oxides and TiCoSb, whose gaps reach 2.2 eV, it fell short of all 14 measured coefficients, typically by a third."}, "notes": ["BoltzTraP2 interpolated the bands from 61 k-points that symmetry leaves distinct, and misses further points near the edges by about 1 meV.", "Each mass is that of one parabolic band with as many holes and the same conductivity or Seebeck coefficient. Those are of the holes alone, and count the undoped crystal's own among them.", "While one sign of carrier conducts, the coefficient depends on how the relaxation time changes with energy, and not on its length. The second set of values has scattering in proportion to the density of states, which in doped crystals missed measurements by more, nearly always falling short, and sometimes had the wrong sign.", "Doping only moves the Fermi level in the static crystal's bands, which is crude at 10²¹ per cm³. Phonon drag and polarons are left out, and whether the crystal can be so doped or so heated isn't calculated.", "The remaining notes are on the crystal's structure and ground state.", "The gap of a halide in r²SCAN is typically 25 to 35% too narrow, by our tests.", "With spin–orbit coupling a gap in r²SCAN is usually too narrow, so it needn't be nearer the real one than the gap without."], "caution": "Some of these results are doubtful; see the notes after them.", "values": {"net_doping_per_cm3": [1e+18, 1e+19, 1e+20, 1e+21], "seebeck_coefficient_microvolt_per_K": {"300 K": [606, 409, 221, 111], "600 K": [757, 559, 365, 202], "900 K": [407, 628, 437, 249]}, "seebeck_coefficient_with_scattering_by_density_of_states_microvolt_per_K": {"300 K": [540, 342, 155, 12], "600 K": [641, 446, 251, 80], "900 K": [-650, 338, 324, 142]}, "conductivity_over_relaxation_time_1e18_per_ohm_m_s": {"300 K": [0.011, 0.11, 1.0, 8.2], "600 K": [0.0081, 0.081, 0.8, 7.0], "900 K": [0.0083, 0.06, 0.59, 5.5]}, "undoped_seebeck_coefficient_microvolt_per_K": {"600 K": -763, "900 K": -533}, "undoped_seebeck_coefficient_with_scattering_by_density_of_states_microvolt_per_K": {"600 K": -904, "900 K": -591}, "undoped_conductivity_over_relaxation_time_1e18_per_ohm_m_s": {"600 K": 0.00021, "900 K": 0.014}, "undoped_carriers_of_each_sign_per_cm3": {"600 K": 2200000000000000.0, "900 K": 1.6e+17}, "fermi_level_below_the_valence_band_top_eV": {"300 K": [-0.12, -0.06, 0.01, 0.12], "600 K": [-0.31, -0.19, -0.07, 0.07], "900 K": [-0.54, -0.36, -0.18, 0.0]}, "conductivity_mass_in_electron_masses": {"300 K": [2.6, 2.6, 2.7, 3.4], "600 K": [3.5, 3.5, 3.5, 4.0], "900 K": [4.7, 4.7, 4.7, 5.1]}, "seebeck_mass_in_electron_masses": {"300 K": [2.4, 2.4, 2.5, 4.1], "600 K": [3.8, 3.9, 4.0, 4.9], "900 K": [4.6, 4.6, 4.6, 4.8]}, "highest_power_factor_over_relaxation_time_1e10_W_per_m_K2_s": {"300 K": 10, "600 K": 29, "900 K": 34}, "doping_at_that_power_factor_per_cm3": {"300 K": 1e+21, "600 K": 1e+21, "900 K": 1e+21}, "seebeck_coefficient_at_that_power_factor_microvolt_per_K": {"300 K": 111, "600 K": 202, "900 K": 249}, "gap_of_these_bands_eV": 1.07}, "structure": {"cell": {"a": 5.547}, "sites": [["Hg", "4a", 0, 0, 0], ["F", "8c", 0.25, 0.25, 0.25]], "relaxed_in": "r²SCAN", "starting_structure": "a measured one from the Crystallography Open Database"}, "ground_state": {"method": "r²SCAN", "program": "dft", "energy_above_hull_meV_per_atom": 0, "magnetic_order": "none"}, "notes_on_the_results": {"notes": ["The undoped crystal's own electrons and holes change the coefficient by 10 μV/K or more up to 10¹⁸ per cm³ at 900 K, and the second set's often at heavier doping and lower temperature too. Those values hang on the gap, and on giving electrons and holes the same relaxation time. r²SCAN usually makes a gap too narrow. HSE06 gives these bands a gap of 2.48 eV.", "The bands have a gap of 1.07 eV, against a gap of 1.50 eV without spin–orbit coupling.", "Within 0.3 eV of their top, the valence bands have maxima at Γ (one valley) and at L (4 valleys, 0.17 eV lower). Valleys with a barrier of under 15 meV between them count as one.", "The undoped values hang on the gap, and the coefficient above all on the assumption that electrons and holes have the same relaxation time. At 600 K they hold only for a perfect crystal, since a real one's defects can outnumber so few carriers. At 600 K the coefficient can be tens of μV/K off, since the sums count no state over 18 kT from the Fermi level. At 300 K the gap is too wide for the sums to give them.", "The highest power factor is sought among the dopings of 10¹⁷ to 10²¹ per cm³ that give the coefficient the carriers' own sign, and leave the Fermi level within 0.5 eV of the gap. At 300, 600 and 900 K it is still rising at one of those limits."]}, "run_times": {"this_property": ["r²SCAN+SOC single point with band energies, 3 runs (3 atoms, 6×6×6 k-mesh): from 4 s (bands at 32 k-points) to 6 s (bands at 45 k-points) on 4 vCPUs (AMD EPYC), summing to 15 s.", "BoltzTraP2, band interpolation and Boltzmann transport (3 atoms, 4 bands, 61 irreducible k-points): 9 s on 4 vCPUs (AMD EPYC).", "BoltzTraP2, band interpolation and search for valleys (3 atoms, 4 bands, 61 irreducible k-points): 4 s on 4 vCPUs (AMD EPYC).", "Together these used 1.9 vCPU-minutes."]}}